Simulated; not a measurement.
{"formula": "CoPdPt2O6", "space_group": "Cmmm", "property": "electric field gradients and quadrupole couplings", "method": {"name": "r²SCAN+U (U = 2.3 eV on Co)", "program": "dft", "known_error": "In our tests on 74 crystals, none a known magnet or with a U, 83 quadrupole couplings lay typically 10% from the measured ones, but small ones can be far off, and in four salts with nearly degenerate d orbitals Fe's Mössbauer splittings were mostly 1.6 to 3 times too large."}, "notes": ["The gradients are for atoms at rest. Vzz is the tensor's principal value of largest size. A coupling is the size of eQVzz/h, for the isotope's tabulated quadrupole moment Q (Stone, IAEA, INDC(NDS)-0833, 2021). A site's number counts its element's sites in the structure's order.", "Spin–orbit coupling is left out, which can move the gradients at and beside Pt. In our tests it moved some heavy elements' by next to nothing, and Bi's in Bi₂Se₃ by over half.", "The gradients are those of the magnetic state, whose order, uneven filling of the orbitals or slight distortion can give a site a gradient or an asymmetry that the structure's symmetry forbids. Where it makes a site's atoms differ, the largest is given. An NQR line leaves out the hyperfine field of that order, which would split it.", "The remaining notes are on the crystal's structure and ground state.", "In our tests on oxides, the gap in r²SCAN with a U missed measured ones by 0.5 eV on average, and was about as often too wide as too narrow.", "r²SCAN+U can choose the wrong magnetic order, or give one to a crystal that really has none."], "caution": "Some of these results are doubtful; see the notes after them.", "structure": {"cell": {"a": 7.051, "b": 9.942, "c": 3.17}, "sites": [["Co", "2a", 0, 0, 0], ["Pd", "2b", 0.5, 0, 0], ["Pt", "4f", 0.25, 0.25, 0.5], ["O", "4j", 0, 0.1483, 0.5], ["O", "8p", 0.2131, 0.3721, 0]], "relaxed_in": "r²SCAN+U (U = 2.3 eV on Co)", "starting_structure": "a calculated one from the Open Quantum Materials Database"}, "values": {"sites": {"Co": {"Vzz_1e21_V_per_m2": 8.21, "asymmetry": 0.09, "Vzz_axis": "along a", "isotope": "59Co", "quadrupole_coupling_size_MHz": 83.3, "highest_NQR_line_MHz": 17.8}, "Pd": {"Vzz_1e21_V_per_m2": null}, "Pt": {"Vzz_1e21_V_per_m2": null}, "O1": {"Vzz_1e21_V_per_m2": -12.7, "asymmetry": 0.54, "isotope": "17O", "quadrupole_coupling_size_MHz": 7.88, "highest_NQR_line_MHz": 2.25}, "O2": {"Vzz_1e21_V_per_m2": -10.6, "asymmetry": 0.31, "isotope": "17O", "quadrupole_coupling_size_MHz": 6.58, "highest_NQR_line_MHz": 1.94}}}, "ground_state": {"method": "r²SCAN+U", "program": "dft", "energy_above_hull_meV_per_atom": 0, "magnetic_order": "antiferromagnetic"}, "notes_on_the_results": {"notes": ["In 10²¹ V/m², Vzz comes out as −6.81 (asymmetry 0.52) at Pd and +9.83 (asymmetry 0.71) at Pt. That isn't given as a value, since it's what is left of large parts that cancel, on which our codes have disagreed.", "By Löwdin's projections, Co's d orbitals hold 7.21 electrons, and dxy + dx²−y² − (dxz + dyz)/2 − dz² is +0.12, with z along the axis of Vzz. These counts move charge from anions to cations, so they compare only between sites with like neighbours, and to about 0.03 electron. A positive imbalance makes Vzz more positive, but uneven p orbitals, which aren't counted, often outweigh it.", "The remaining notes are on the crystal's structure and ground state.", "The electrons with a U may settle in several states, and this is the lowest that a search found in this cell."]}, "run_times": {"this_property": ["r²SCAN+U single point with electric field gradients (20 atoms, 180 k-points, spin-polarised): 16 s on 16 vCPUs (AMD EPYC).", "r²SCAN+U single point (20 atoms, 180 k-points, spin-polarised): 20 s on 16 vCPUs (AMD EPYC).", "Together these used 9.6 vCPU-minutes."]}}